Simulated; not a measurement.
{"formula": "RbLi3Np2S6", "space_group": "C2/m", "property": "magnetic ground state among collinear orders", "method": {"name": "r²SCAN+rVV10", "program": "dft", "known_error": "On compounds of Ce, Yb and the actinides in our tests, it told rightly whether a magnet has a net moment or is an antiferromagnet in 29 of 41, and gave moments to 30 of 43 that have no magnetic order."}, "notes": ["The moments are spins alone, and a site's is that within a sphere whose radius is about 0.4 of its atom's shortest bond.", "A label such as S2 counts that element's sites, in the structure's order.", "The values with spin–orbit coupling rest on a further run, with no atom moved and the spins started along c. All the others leave it out. A small change in an actinide's spin doesn't show that the coupling matters little.", "A partly filled 5f shell has several states in r²SCAN, and a calculation can end in one that is up to 0.1 eV per atom above the lowest, with another gap and another ranking of the magnetic orders.", "The moments on neptunium are the spins alone, without the orbital moment, which opposes the spin and is usually as large or larger. The real moments on neptunium, and their order, may be quite different, or they may vanish.", "The fillings of the 5f orbitals in these states weren't compared, so some of the difference between them may not be a coupling of the spins.", "r²SCAN puts the filled 5f levels of neptunium too high and the empty ones too low, so the real gap may be much wider than r²SCAN's.", "With spin–orbit coupling a gap in r²SCAN+rVV10 is usually too narrow, so it needn't be nearer the real one than the gap without."], "caution": "Some of these results are doubtful; see the notes after them.", "values": {"magnetic_order": "antiferromagnetic", "kind_of_order_is_decided_in_this_method": true, "net_moment_μB_per_formula_unit": 0.0, "site_moments_μB": {"Np": [2.85, -2.85], "S2": [0.05, -0.05], "S3": [0.04, -0.04]}, "with_spin_orbit": {"sizes_of_spin_moments_μB": {"Np": 2.67}}, "without_it_on_the_same_k_points": {"sizes_of_spin_moments_μB": {"Np": 2.85}}, "list_of_orders": [{"order": "the ground state's order (spins opposed in none of the Np–Np pairs at 4.00 Å, all at 4.17 Å, all at 6.45 Å and none at 7.41 Å)", "energy_meV_per_magnetic_atom": -91}, {"order": "spins opposed in none of the Np–Np pairs at 4.00 Å, all at 4.17 Å, none at 6.45 Å and none at 7.41 Å", "energy_meV_per_magnetic_atom": -90}, {"order": "spins opposed in none of the Np–Np pairs at 4.00 Å, all at 4.17 Å, none at 6.45 Å and all at 7.41 Å", "energy_meV_per_magnetic_atom": -90}, {"order": "spins opposed in all of the Np–Np pairs at 4.00 Å, half at 4.17 Å, none at 6.45 Å and half at 7.41 Å", "energy_meV_per_magnetic_atom": -87}, {"order": "parallel spins", "energy_meV_per_magnetic_atom": 0}]}, "structure": {"cell": {"a": 15.833, "b": 4.015, "c": 9.265, "beta": 97.93}, "sites": [["Rb", "2a", 0, 0, 0], ["Li", "2c", 0, 0, 0.5], ["Li", "4i", 0.3525, 0, 0.2794], ["Np", "4i", 0.3327, 0, 0.6616], ["S", "4i", 0.1618, 0, 0.5489], ["S", "4i", 0.201, 0, 0.1667], ["S", "4i", 0.4951, 0, 0.7118]], "relaxed_in": "r²SCAN+rVV10", "starting_structure": "a calculated one from the Alexandria database"}, "ground_state": {"method": "r²SCAN+rVV10", "program": "dft", "energy_above_hull_meV_per_atom": 93}, "notes_on_the_results": {"notes": ["By their coarse meshes of k-points, the list's energies can be several meV off.", "Spins are parallel out to 4.02 Å, and opposed in all of the Np–Np pairs at 4.21 Å. The spins form (001) layers 3.0 to 6.2 Å apart, two up and two down.", "This is the lowest state found from 11 collinear starts. The list's distances and energies, per Np, are from rougher runs with fewer k-points, on the structure relaxed from parallel spins. With the two compared states relaxed and with the full k-points, this state lies 97 meV per Np below parallel spins. The list leaves out further states, from −87 up."]}}